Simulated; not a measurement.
{"formula": "Au7Zn2Ga", "space_group": "C2/c", "property": "relaxed structure and formation energy", "method": {"name": "r²SCAN", "program": "dft", "known_error": "On alloys and other crystals with few anions or none in our tests, it missed measured formation enthalpies by 0.05 eV per atom and volumes by 1.5% on average."}, "notes": ["The values with spin–orbit coupling rest on a further run, with no atom moved. All the others leave it out.", "The hull is built from a list of measured and predicted phases of these elements, in the same method. Most of those were relaxed by a learned potential and then loosely by DFT, which in a few left the potential's cell as it was.", "In our tests the cohesive energies of 22 transition metals missed by 0.4 eV per atom on average, and a compound carries its elements' errors in proportion.", "The states at the Fermi level are averaged over about 0.1 eV.", "A label such as Au1 counts that element's sites, in the structure's order.", "The formation energy is relative to fcc Au, hcp Zn and α-Ga.", "Our list of phases has no other structure of this formula, so none was compared."], "structure": {"cell": {"a": 14.043, "b": 5.646, "c": 9.337, "beta": 115.18}, "sites": [["Au", "4e", 0, 0.1171, 0.25], ["Au", "8f", 0.0972, 0.2982, 0.5733], ["Au", "8f", 0.1203, 0.1926, 0.0271], ["Au", "8f", 0.1912, 0.4214, 0.3605], ["Zn", "8f", 0.205, 0.0422, 0.828], ["Ga", "4e", 0, 0.5994, 0.25]], "relaxed_in": "r²SCAN", "before_relaxation": {"source": "a calculated one from the Alexandria database", "space_group": "C2/c", "cell": {"a": 13.922, "b": 6.284, "c": 9.349, "beta": 121.02}, "sites": [["Au", "4e", 0, 0.1177, 0.25], ["Au", "8f", 0.0945, 0.3413, 0.5653], ["Au", "8f", 0.1189, 0.1624, 0.0261], ["Au", "8f", 0.1957, 0.3804, 0.3502], ["Zn", "8f", 0.2022, 0.0648, 0.83], ["Ga", "4e", 0, 0.5911, 0.25]]}}, "values": {"formation_energy_eV_per_atom": -0.134, "energy_above_hull_meV_per_atom": 30, "cohesive_energy_eV_per_atom": 3.11, "band_gap_eV": 0.0, "states_at_fermi_level_per_eV_per_atom": 0.27, "unenhanced_sommerfeld_coefficient_mJ_per_K2_per_mol_of_atoms": 0.63, "density_g_per_cm3": 15.66, "volume_Å3_per_atom": 16.75, "magnetic_order": "none", "formation_energy_with_spin_orbit_eV_per_atom": -0.138, "band_gap_with_spin_orbit_eV": 0.0, "states_at_fermi_level_with_spin_orbit_per_eV_per_atom": 0.27, "dimensions_of_bonding": 3, "is_polar": false, "nearest_neighbours_Å": {"Au–Ga": 2.61, "Au–Zn": 2.64}, "neighbours": {"Au1": "2 Ga at 2.72 and 2.92 Å, 2 Zn at 2.80 Å and 8 Au (2 at 2.92, 4 at 2.98 and 2 at 3.22 Å)", "Au2": "2 Ga at 2.61 and 3.22 Å, 2 Zn at 2.64 and 2.88 Å and 9 Au at 2.84 to 3.46 Å", "Au3": "1 Ga at 2.68 Å, 3 Zn (1 at 2.70, 1 at 2.73 and 1 at 2.87 Å) and 8 Au at 2.84 to 3.22 Å", "Au4": "1 Ga at 2.63 Å, 4 Zn (1 at 2.65, 2 at 2.73 and 1 at 3.06 Å) and 8 Au at 2.84 to 3.12 Å", "Zn": "10 Au at 2.64 to 3.06 Å", "Ga": "10 Au at 2.61 to 3.22 Å"}, "shortest_distances_of_other_pairs_Å": {"Zn–Ga": 3.34, "Zn–Zn": 3.64}, "lowest_mixture_of_other_formulas": [{"formula": "Au3Zn", "space_group": "Cmce", "share_of_atoms": 0.8, "formation_energy_eV_per_atom": -0.149, "structure_is_from": "the Materials Project"}, {"formula": "AuGa", "space_group": "Pnma", "share_of_atoms": 0.2, "formation_energy_eV_per_atom": -0.219, "structure_is_from": "the Materials Project"}], "energy_above_that_mixture_meV_per_atom": 30}, "notes_on_the_results": {"notes": ["DFT reaches this structure both by itself and after a learned potential has taken the relaxation's first steps. No distortion of lower symmetry was looked for, except any that an order of spins or orbitals brings, so the crystal may be unstable against one.", "No lower state came from starting with parallel spins.", "Its electrons could fill whole bands, but these overlap the next by at least 1.56 eV."]}, "run_times": {"relaxation_and_ground_state": ["The learned potential PET-MAD, first guess at the structure, which DFT may not use (20 atoms): 19 s on 4 vCPUs (AMD EPYC).", "r²SCAN single point, 2 runs (20 atoms, 30 k-points, spin-polarised): 1.8 to 2.1 min each on 4 vCPUs (Intel Xeon).", "r²SCAN single point, 4 runs (20 atoms): from 11 s (108 k-points, light settings) to 41 s (108 k-points, spin-polarised, light settings) on 16 vCPUs (AMD EPYC), summing to 91 s.", "r²SCAN relaxation, 4 runs (20 atoms): from 39 s (45 k-points, 6 steps) to 4.9 min (120 k-points, 20 steps) on 16 vCPUs, summing to 8.9 min.", "r²SCAN single point with band energies (20 atoms, 144 k-points, bands at 206 k-points): 40 s on 16 vCPUs (AMD EPYC).", "r²SCAN single point with density of states (20 atoms, 60 k-points, 480-point k-mesh for the density of states): 21 s on 16 vCPUs (AMD EPYC).", "r²SCAN+SOC single point with density of states (20 atoms, 60 k-points, 480-point k-mesh for the density of states): 24 min on 16 vCPUs (AMD EPYC).", "Together these used 9.8 vCPU-hours."]}}